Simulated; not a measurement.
{"formula": "Ge2SeS", "space_group": "R3m", "property": "lattice thermal conductivity", "of": {"temperature_K": 600}, "method": {"name": "the phonons' Boltzmann equation with three-phonon, four-phonon and isotope scattering, and wave-like tunnelling between branches, on forces from r²SCAN+rVV10", "program": "The DFT code, phono3py 4.13 and FourPhonon 1.3, with our own scripts for the force constants", "known_error": "In our tests near 300 K, some in PBEsol, crystals that were too anharmonic for this method or had imaginary modes came out at 0.3 to 4 times the measured value."}, "notes": ["Se and S are ordered here on sites with like surroundings, over which a real sample may mix them at random. The conductivity is the ordered model's. Scattering by disorder is left out, so the disordered alloy's may be several times lower, above all where it mixes unlike masses.", "An element's sites are numbered in the order in which the structure lists them.", "Wavevectors q are in the reciprocal axes of the conventional cell."], "caution": "Some of these results are doubtful; see the notes after them.", "values": {"conductivity_W_per_m_K": null}, "structure": {"cell": {"a": 3.591, "c": 26.787}, "sites": [["Ge", "3a", 0, 0, 0], ["Ge", "3a", 0, 0, 0.164], ["Se", "3a", 0, 0, 0.5513], ["S", "3a", 0, 0, 0.3819]], "relaxed_in": "r²SCAN+rVV10", "starting_structure": "a calculated one from the Alexandria database"}, "ground_state": {"method": "r²SCAN+rVV10", "program": "dft", "energy_above_hull_meV_per_atom": 96, "magnetic_order": "none"}, "notes_on_the_results": {"notes": ["The conductivity isn't settled, since at 600 K the calculated widths of its phonons are on average 14.3% of their frequencies, and we trust this perturbation theory only up to 8%. Without four-phonon scattering, whose calculated rates are unsure once they are so high, the mean width would be 8.5%. The fitted force constants give no imaginary phonon.", "Much of the heat would pass by tunnelling between modes, which this method overestimates in a crystal of weakly bound layers, chains or molecules. The solution itself came to 0.93 W/(m K), as a mean over directions. That and the figures below may be far off, and count as no values. In our tests, crystals that were too anharmonic mostly came out at 0.4 to 0.9 times their measured conductivities, but CuI at 4 times. The force constants were fitted to the forces in 150 randomly displaced supercells, with Born charges found by perturbation theory with r²SCAN.", "By direction, the solution came to 1.27 W/(m K) in the plane of a and b, and 0.25 along c. The lowest isn't settled, since much of it is tunnelling between modes, which this method overestimates across weakly bound layers or chains.", "The heat capacity is 1.64 MJ/(m³ K). In displacements as large as classical thermal motion's, the cubic forces are 24% of the harmonic ones. The strongest bonds set that figure, which says little of a loosely held atom. Over all the modes, most of which carry little heat, the phonons' widths are on average 14.3% of their frequencies, and would be 8.5% without four-phonon scattering. Four-phonon collisions make 23% of the scattering of those that carry the heat.", "Half of the heat is carried by phonons below 68 cm⁻¹, and nine tenths below 109, in a spectrum that reaches 351 and whose widest gap runs from 127 to 183. Half is carried by free paths of over 2.7 nm, in modes that hold 5.0% of the heat capacity. Half is carried by phonons that are faster than 2.0 km/s, and half by those that live longer than 1.2 ps. These medians follow whichever modes still carry the heat, so more scattering can raise them.", "By frequency, in steps of 20 cm⁻¹ from zero, the shares of the heat are 14, 16, 12, 21, 20, 11 and 1%, with 5% above 140. By branch, counted from the lowest at each wavevector, the first 6 carry 6, 23, 24, 12, 16 and 15%, and the other 6 together 5%.", "These are the 8 modes with the largest shares of the heat on this mesh of 3,969 wavevectors, each with its number of equivalent wavevectors, its frequency, speed and lifetime, and their joint share: branch 2 at q = (1/21, 0, 0), ×6, 13 cm⁻¹, 2.5 km/s, 57 ps, 6.1%; branch 2 at q = (0, 1/21, 1/3), ×6, 14 cm⁻¹, 2.3 km/s, 32 ps, 2.3%; branch 3 at q = (1/21, 0, 0), ×6, 22 cm⁻¹, 4.2 km/s, 5.3 ps, 1.6%; branch 2 at q = (1/21, 0, 1/3), ×6, 15 cm⁻¹, 2.4 km/s, 19 ps, 1.6%; branch 2 at q = (1/21, 1/21, 1/3), ×12, 24 cm⁻¹, 2.6 km/s, 9.6 ps, 1.5%; branch 2 at q = (1/21, 1/21, 0), ×6, 24 cm⁻¹, 2.7 km/s, 13 ps, 1.2%; branch 3 at q = (1/21, 0, 1/3), ×6, 24 cm⁻¹, 3.9 km/s, 4.3 ps, 0.9%; branch 3 at q = (0, 1/21, 1/3), ×6, 25 cm⁻¹, 4.0 km/s, 3.3 ps, 0.7%. The modes nearest Γ also stand for the longer waves that the mesh misses, so their shares, and those of the lowest frequencies, depend on the mesh. The four-phonon rates are sampled at random, so the lifetime and share of a mode that is scattered mostly that way can be far off.", "It would be 37% higher without four-phonon scattering, 1% higher with one isotope of each element, and 4% lower by relaxation times, which treat every collision as resisting the flow. Tunnelling between modes gives 20% of it, or 0.19 W/(m K), which is left out of the shares of the heat above. Our own correction for the longest sound waves, which phono3py's mesh samples poorly, gives 5% of the conductivity. In grains of 100 nm, whose walls scatter every phonon, it is 0.86 W/(m K), or 92% as much. Of the heat in those grains, tunnelling aside, half is carried below 72 cm⁻¹ and nine tenths below 109, and the lowest three branches carry 48%. Tunnelling isn't calculated again for the mean values without four-phonon scattering, with one isotope of each element and in grains, but is held at 0.19 W/(m K).", "By the fitted force constants, the lowest optical mode at Γ is 34 cm⁻¹, moving the atoms mostly perpendicular to c, with 62% of its kinetic energy on Ge (42% on Ge1 and 20% on Ge2), 21% on Se and 17% on S; and the lowest mode of the waves that double the cell, at q = (1/2, 0, 1/2), is 20 cm⁻¹, with 47% of its kinetic energy on Ge (27% on Ge2 and 20% on Ge1), 40% on Se and 13% on S. Under 40 cm⁻¹ the fit can be off by tens of cm⁻¹, and can hide a weak instability.", "At 600 K its phonons are strongly damped. Heat then also shifts their frequencies, which is left out, and can change the value by a third or more.", "A separate calculation of its harmonic spectrum, by frozen waves, found no imaginary mode at its own wavevectors.", "The remaining notes are on the crystal's structure and ground state.", "Another structure of this formula, one from the Materials Project in space group Pmc2_1, lies 65 meV per atom below the crystal.", "In r²SCAN+rVV10, a gap as narrow as this crystal's is often half the real one, or less."]}, "run_times": {"this_property": ["Drawing of randomly displaced supercells: 1 s on 4 vCPUs (AMD EPYC).", "r²SCAN+rVV10 single point, 154 runs: from 8 s (16 atoms, 42 k-points) to 47 s (32 atoms, 60 k-points) on 16 vCPUs, summing to 48 min.", "r²SCAN DFPT permittivity and Born charges with their ground state (4 atoms, 338 k-points, further k-points of its own for the field's response): 65 s on 4 vCPUs (AMD EPYC).", "phono3py and FourPhonon, phonon Boltzmann transport with three-phonon scattering and randomly sampled four-phonon processes, after a fit of force constants to given forces (4 atoms, 3,969 three-phonon q-points): 5.7 min on 16 vCPUs (Intel Xeon).", "Together these used 14 vCPU-hours."]}}